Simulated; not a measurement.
{"formula": "ScHfCo2Al4", "space_group": "Amm2", "property": "relaxed structure and formation energy", "method": {"name": "r²SCAN", "program": "dft", "known_error": "On alloys and other crystals with few anions or none in our tests, it missed measured formation enthalpies by 0.05 eV per atom and volumes by 1.5% on average. Its competing phases and elements may have used any of our builds. Put on one zero, their energies agreed within 0.13 meV per atom in nine of ten, but about one magnetic run in fifty ended in another state."}, "notes": ["A learned potential took the relaxation's first steps, and DFT finished it. No distortion of lower symmetry was looked for, except any that an order of spins or orbitals brings, so the crystal may be unstable against one.", "The values with spin–orbit coupling rest on a further run, with no atom moved. All the others leave it out.", "The hull is built from a list of measured and predicted phases of these elements, in the same method. Most of those were relaxed by a learned potential and then loosely by DFT, which in a few left the potential's cell as it was.", "In our tests the cohesive energies of 22 transition metals missed by 0.4 eV per atom on average, and a compound carries its elements' errors in proportion.", "The states at the Fermi level are averaged over about 0.1 eV.", "A label such as Co1 counts that element's sites, in the structure's order.", "Our list of phases has no other structure of this formula, so none was compared.", "r²SCAN puts the magnetic metals Cr, Fe and Co too low in energy beside many of their compounds, so one that has been made can seem unstable, most of all where that element is among its competing phases. In our tests, the formation energies of CoSb, Co₂P, Zr₂Co, HfCo₂, FeGe, FeSi and Cr₃Si lay about 0.1 to 0.2 eV per atom above measured ones, but those of Pt's alloys with Cr or Fe (CrPt₃, FePt, FePt₃ and Fe₃Pt) lay about as far below."], "values": {"formation_energy_eV_per_atom": -0.508, "energy_above_hull_meV_per_atom": 33, "cohesive_energy_eV_per_atom": 4.78, "band_gap_eV": 0.0, "states_at_fermi_level_per_eV_per_atom": 0.6, "unenhanced_sommerfeld_coefficient_mJ_per_K2_per_mol_of_atoms": 1.42, "density_g_per_cm3": 6.03, "volume_Å3_per_atom": 15.46, "magnetic_order": "none", "formation_energy_with_spin_orbit_eV_per_atom": -0.509, "band_gap_with_spin_orbit_eV": 0.0, "states_at_fermi_level_with_spin_orbit_per_eV_per_atom": 0.6, "dimensions_of_bonding": 3, "is_polar": true, "nearest_neighbours_Å": {"Co–Al": 2.41, "Hf–Co": 2.58, "Sc–Co": 2.58}, "neighbours": {"Sc": "3 Co (1 at 2.58 and 2 at 2.88 Å), 10 Al (4 at 2.94, 2 at 2.97 and 4 at 3.12 Å) and 2 Hf at 3.57 Å", "Hf": "3 Co (1 at 2.58 and 2 at 2.87 Å), 10 Al (4 at 2.93, 2 at 2.97 and 4 at 3.11 Å) and 2 Sc at 3.57 Å", "Co1": "6 Al (2 at 2.42 and 4 at 2.45 Å) and 3 Sc (1 at 2.58 and 2 at 2.88 Å)", "Co2": "6 Al (2 at 2.41 and 4 at 2.45 Å) and 3 Hf (1 at 2.58 and 2 at 2.87 Å)", "Al1": "3 Co (1 at 2.41 and 2 at 2.45 Å), 4 Al (1 at 2.65, 2 at 2.82 and 1 at 2.87 Å), 2 Hf at 2.93 Å and 3 Sc (1 at 2.97 and 2 at 3.12 Å)", "Al2": "3 Co (1 at 2.42 and 2 at 2.45 Å), 4 Al (1 at 2.65, 2 at 2.82 and 1 at 2.87 Å), 2 Sc at 2.94 Å and 3 Hf (1 at 2.97 and 2 at 3.11 Å)"}, "shortest_distances_of_other_pairs_Å": {"Sc–Sc": 3.95, "Hf–Hf": 3.95, "Co–Co": 3.95}, "lowest_mixture_of_other_formulas": [{"formula": "Co2HfAl", "space_group": "Fm-3m", "share_of_atoms": 0.336, "formation_energy_eV_per_atom": -0.554, "structure_is_from": "the Materials Project"}, {"formula": "ScAl2", "space_group": "Fd-3m", "share_of_atoms": 0.307, "formation_energy_eV_per_atom": -0.53, "structure_is_from": "the Materials Project"}, {"formula": "Hf6Co7Al16", "space_group": "Fm-3m", "share_of_atoms": 0.198, "formation_energy_eV_per_atom": -0.536, "structure_is_from": "the Materials Project"}, {"formula": "Sc2Co3Al9", "space_group": "Cmcm", "share_of_atoms": 0.159, "formation_energy_eV_per_atom": -0.539, "structure_is_from": "the Materials Project"}], "energy_above_that_mixture_meV_per_atom": 33}, "structure": {"cell": {"a": 6.703, "b": 3.953, "c": 9.336}, "sites": [["Sc", "2a", 0, 0, 0], ["Hf", "2b", 0.5, 0, 0.1324], ["Co", "2a", 0, 0, 0.276], ["Co", "2b", 0.5, 0, 0.8557], ["Al", "4c", 0.198, 0, 0.7156], ["Al", "4c", 0.3027, 0, 0.4176]], "relaxed_in": "r²SCAN", "before_relaxation": {"source": "a calculated one from the Open Quantum Materials Database", "space_group": "Amm2", "cell": {"a": 6.71, "b": 3.968, "c": 9.359}, "sites": [["Sc", "2a", 0, 0, 0], ["Hf", "2b", 0.5, 0, 0.1333], ["Co", "2a", 0, 0, 0.2769], ["Co", "2b", 0.5, 0, 0.8556], ["Al", "4c", 0.1981, 0, 0.7145], ["Al", "4c", 0.3022, 0, 0.4198]]}}, "notes_on_the_results": {"notes": ["The formation energy is relative to hcp Sc (ferromagnetic in r²SCAN, unlike the real metal; the moments lower that metal by about 40 meV per Sc atom), hcp Hf, ferromagnetic fcc Co (lower in r²SCAN than its usual form) and fcc Al.", "No lower state came from starting with parallel or opposed spins."]}, "run_times": {"relaxation_and_ground_state": ["The learned potential PET-OMat, first guess at the structure, which DFT may not use (8 atoms): 8 s on 4 vCPUs (AMD EPYC).", "r²SCAN single point, 8 runs (8 atoms): from 10 s (300 k-points, light settings) to 26 s (300 k-points, spin-polarised, light settings) on 4 vCPUs (AMD EPYC), summing to 2.3 min.", "r²SCAN single point, 4 runs (16 atoms, spin-polarised, light settings): from 16 s (150 k-points) to 26 s (144 k-points) on 16 vCPUs (AMD EPYC), summing to 83 s.", "r²SCAN relaxation (8 atoms, 288 k-points, 6 steps): 13 s on 16 vCPUs (AMD EPYC).", "r²SCAN single point with band energies (8 atoms, 400 k-points, bands at 295 k-points): 11 s on 16 vCPUs (AMD EPYC).", "r²SCAN single point with density of states (8 atoms, 162 k-points, 1,296-point k-mesh for the density of states): 19 s on 4 vCPUs (AMD EPYC).", "r²SCAN+SOC single point with density of states (8 atoms, 162 k-points, 1,296-point k-mesh for the density of states): 25 s on 16 vCPUs (AMD EPYC).", "Together these used 46 vCPU-minutes."]}}